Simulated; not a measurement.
{"formula": "Yb5Pt3", "space_group": "P6_3/mcm", "property": "Bader charges", "method": {"name": "r²SCAN, with Bader's analysis of the density", "program": "our DFT code", "known_error": "In our tests on over 100 crystals, our DFT code's and VASP's mean charges of an element differed by 0.01 e in the median, and by about 0.3 e at most, in perchlorates, where our DFT code's match a calculation with all the electrons."}, "notes": ["A Bader charge is not an oxidation state: in a salt it's usually smaller, and in an alloy it also counts how the atoms share the space.", "Our own script averages the atoms' charges, and gives any maximum of the density on a bond between two like atoms of a non-metal or metalloid to those atoms.", "Electrons between the atoms, as in an electride, count as an atom's unless the density has a maximum there.", "The values leave out spin–orbit coupling.", "The remaining notes are on the crystal's structure and ground state.", "r²SCAN binds trivalent Yb too weakly, by about 0.6 eV for each Yb atom beyond its usual error, and divalent YbCl₂ by 0.4, in our tests against measurement. It also puts Yb's filled 4f levels too high, which narrows the gap of a compound of divalent Yb or closes it."], "caution": "The crystal's structure or ground state is in some doubt; see the notes after the results.", "values": {"mean_charges_e": {"Yb": 1.24, "Pt": -2.07}, "mean_basin_volumes_Å3": {"Yb": 18.0, "Pt": 32.8}}, "structure": {"cell": {"a": 8.37, "c": 6.214}, "sites": [["Yb", "4d", "1/3", "2/3", 0], ["Yb", "6g", 0.2631, 0, 0.25], ["Pt", "6g", 0.6131, 0, 0.25]], "relaxed_in": "r²SCAN", "starting_structure": "a calculated one from the Materials Project"}, "ground_state": {"method": "r²SCAN", "program": "our DFT code", "energy_above_hull_meV_per_atom": 3, "magnetic_order": "none", "kind_of_order_is_decided_in_this_method": false}, "notes_on_the_results": {"notes": ["The remaining notes are on the crystal's structure and ground state.", "Learned potentials relaxed some other structures of this formula and put them higher, and DFT didn't calculate them, so one may still be lower.", "The magnetic order is undecided, since the lowest states are too close to rank with confidence.", "Spin–orbit coupling takes the ground state's density of states at the Fermi level from 1.00 to 6.07 per eV per atom. So large a change may come from a sharp peak, and is then unreliable."]}, "run_times": {"this_property": ["Our DFT code, r²SCAN single point with Bader charges (16 atoms, 288 k-points): 2.2 min on 4 vCPUs (AMD EPYC)."]}}